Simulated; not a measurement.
{"formula": "MgMoO4", "space_group": "P2/c", "property": "the electronic and static permittivities, Born charges and optical vibrations at Γ", "method": {"name": "the dielectric response, starting from the crystal as relaxed in RPBE", "program": "our DFT code", "run_in": "RPBE", "as_run": ["Our DFT code calculated the response to a field and the vibrations at Γ by perturbation theory in RPBE, for the relaxed crystal. The k-mesh may be coarse for the vibrations. It wasn't refined further, since a small error in their forces would change the static permittivity by under 4%."], "by_quantity": ["birefringence: RPBE, of the electrons alone, at long wavelengths; in size", "refractive index: RPBE, of the electrons alone, at long wavelengths"], "in_general": "Perturbation theory gives the electronic permittivity and, except in most magnets, the Born charges. Where it can't take the ground state's functional, another stands in. Harmonic vibrations give the ions' part. Against measurements, r²SCAN's electronic permittivity was typically 5% off (HSE06's 2%), at worst 31% high or 66% low, and the top frequency 3%. Across 120 crystals, r²SCAN's static permittivity was typically 4% off below 20, and 21% above. Our DFT code gives the electrons' response and force constants. A repeat uses VASP. Our own scripts take slopes where runs give only forces or Berry phases, impose symmetry and sum rules, find the modes, and apply Gonze and Lee's formulas.", "caveats": ["This is the dense wolframite form. The usual form is in C2/m, and is calculated apart."]}, "notes": ["Our DFT code calculated the response to a field and the vibrations at Γ by perturbation theory in RPBE, for the relaxed crystal. The k-mesh may be coarse for the vibrations. It wasn't refined further, since a small error in their forces would change the static permittivity by under 4%."], "structure": {"cell": {"a": 4.792, "b": 5.866, "c": 4.968, "beta": 90.23}, "sites": [["Mg", "2e", 0, 0.1829, 0.25], ["Mo", "2f", 0.5, 0.6883, 0.25], ["O", "4g", 0.2464, 0.1266, 0.5986], ["O", "4g", 0.286, 0.3926, 0.0557]], "relaxed_in": "RPBE", "starting_structure": "a calculated one from the Materials Cloud three-dimensional crystals database, as copied in the data set Massive Atomic Diversity"}, "values": {"electronic_permittivity": 4.64, "static_permittivity": 17.2, "refractive_index": 2.154, "birefringence": 0.276, "lowest_optical_vibration_at_Γ_in_cm⁻¹": 77, "highest_vibration_at_Γ_without_the_longitudinal_shift_in_cm⁻¹": 854, "highest_vibration_at_Γ_with_the_longitudinal_shift_in_cm⁻¹": 870}, "notes_on_the_results": {"notes": ["Electronic permittivity ε∞, with the ions held: 4.38 along b, and from 4.17 to 5.37 in the plane of a and c, with a mean of 4.64. Well below the gap and above the vibrations, the mean gives a refractive index of 2.154, and the birefringence is 0.276.", "Born charges in e, as means over directions: Mg +2.77 (principal values +2.49, +2.52 and +3.31), Mo +5.36 (principal values +4.06, +4.96 and +7.04), O1 −1.95 (principal values −3.74, −1.20 and −0.92), O2 −2.11 (principal values −3.73, −1.72 and −0.88).", "Static permittivity, with the ions free and the cell held: 13.4 along b, and from 15.1 to 23.1 in the plane of a and c, with a mean of 17.2. Of the 12.6 that the ions add to the mean, 3.30 comes from the vibration at 224 cm⁻¹ (kinetic energy 79% O and 11% Mg), 2.34 from that at 152 cm⁻¹ (70% O and 24% Mg) and 1.57 from that at 212 cm⁻¹ (82% Mg). The polar vibrations' mean frequency, weighted by what each adds and taken over inverse squares, is 228 cm⁻¹.", "Optical vibrations at Γ, without the longitudinal shift, run from 77 to 854 cm⁻¹, and number 33. The lowest one's kinetic energy is 73% Mo and 19% O, and the highest one's 92% O. With the field that a long polar wave brings, the highest frequency in any direction is 870 cm⁻¹, and that vibration's kinetic energy is 79% O and 19% Mo."]}, "run_times": {"this_calculation": ["Our DFT code, RPBE DFPT Γ-point phonons, permittivity and Born charges with their ground state (12 atoms, 96 k-points, further k-points of its own for the field's response): 21 s on 16 vCPUs (Intel Xeon)."]}}